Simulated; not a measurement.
{"formula": "Rb3HPo", "space_group": "Pm-3m", "property": "relaxed structure and formation energy", "method": {"name": "r²SCAN+rVV10", "program": "our DFT code", "known_error": "On compounds with a large volume per atom in our tests, it missed measured formation enthalpies by 0.06 eV per atom and volumes by 1.7% on average."}, "notes": ["A learned potential took the relaxation's first steps, and DFT finished it. No distortion of lower symmetry was looked for, except any that an order of spins or orbitals brings, so the crystal may be unstable against one.", "The values with spin–orbit coupling rest on a further run, with no atom moved. All the others leave it out. In our tests on six compounds, our DFT code and VASP differed by 0.01 eV per atom on average in the coupling's effect on the formation energy.", "The hull is built from a list of measured and predicted phases of these elements, in the same method. Most of those were relaxed by a learned potential and then loosely by DFT, which in a few left the potential's cell as it was.", "Without spin–orbit coupling, which lowers free atoms of Tl, Pb, Bi and Po, the cohesive energy is too high.", "The density takes Po's mass number as 209.", "The formation energy leaves out zero-point energy, which matters with so much hydrogen.", "Our list of phases has no other structure of this formula, so none was compared.", "Nearly all the compounds of Po from which the hull is built are copies of like elements' compounds, so a missing competing phase is likelier than usual.", "Polonium has no stable isotope, so this crystal is radioactive.", "Without spin–orbit coupling, the gap in r²SCAN+rVV10 of a compound of Pb, Bi or Po can be far wider than the real one, as it is in PbTe and Bi₂Te₃.", "With spin–orbit coupling a gap in r²SCAN+rVV10 is usually too narrow, so it needn't be nearer the real one than the gap without."], "values": {"formation_energy_eV_per_atom": -0.795, "energy_above_hull_meV_per_atom": 0, "cohesive_energy_eV_per_atom": 2.25, "band_gap_eV": 2.68, "gap_is_direct": true, "least_direct_gap_eV": 2.68, "density_g_per_cm3": 4.36, "volume_Å3_per_atom": 35.56, "magnetic_order": "none", "formation_energy_with_spin_orbit_eV_per_atom": -0.752, "band_gap_with_spin_orbit_eV": 2.09, "least_direct_gap_with_spin_orbit_eV": 2.09, "dimensions_of_bonding": 3, "is_polar": false, "nearest_neighbours_Å": {"Rb–H": 2.81, "Rb–Po": 3.98}, "neighbours": {"Rb": "2 H at 2.81 Å (180° apart), 8 Rb at 3.98 Å and 4 Po at 3.98 Å", "H": "6 Rb at 2.81 Å [HRb₆ octahedron]", "Po": "12 Rb at 3.98 Å [cuboctahedron]"}, "lowest_mixture_of_other_formulas": [{"formula": "Rb2Po", "space_group": "Pnma", "share_of_atoms": 0.6, "formation_energy_eV_per_atom": -1.068, "structure_is_by_analogy": true}, {"formula": "RbH", "space_group": "Fm-3m", "share_of_atoms": 0.4, "formation_energy_eV_per_atom": -0.279, "structure_is_from": "the Materials Project"}], "energy_above_that_mixture_meV_per_atom": -43}, "structure": {"cell": {"a": 5.623}, "sites": [["Rb", "3c", 0, 0.5, 0.5], ["H", "1b", 0.5, 0.5, 0.5], ["Po", "1a", 0, 0, 0]], "relaxed_in": "r²SCAN+rVV10", "before_relaxation": {"source": "a guess, made by putting other elements into another crystal's structure, with its cell estimated from like compounds, by learned potentials and a fit to DFT's volumes", "space_group": "Pm-3m", "cell": {"a": 5.646}, "sites": [["Rb", "3c", 0, 0.5, 0.5], ["H", "1b", 0.5, 0.5, 0.5], ["Po", "1a", 0, 0, 0]]}}, "notes_on_the_results": {"notes": ["The formation energy is relative to bcc Rb, H₂ molecules and simple cubic Po.", "The relaxed crystal is itself among the listed phases, one built by analogy with a form of Rb₃HTe.", "No moments survive from a start with parallel spins.", "The band gap is direct, at Γ."]}, "run_times": {"relaxation_and_ground_state": ["The learned potential PET-MAD, first guess at the structure, which DFT may not use (5 atoms): 14 s on 4 vCPUs (Intel Xeon).", "Our DFT code, r²SCAN+rVV10 single point, 2 runs (5 atoms): 5 s (32 k-points) and 9 s (54 k-points, spin-polarised) on 4 vCPUs.", "Our DFT code, r²SCAN+rVV10 relaxation, 2 runs (5 atoms): 14 s (54 k-points, 6 steps) and 14 s (256 k-points, 3 steps) on 4 vCPUs.", "Our DFT code, r²SCAN+rVV10 single point with band energies, 2 runs (5 atoms, 54 k-points): 3 s (bands at 2 k-points) and 5 s (bands at 36 k-points) on 4 vCPUs (AMD EPYC).", "Our DFT code, r²SCAN+rVV10+SOC single point with band energies (5 atoms, 32 k-points, bands at 7 k-points): 15 s on 4 vCPUs (AMD EPYC).", "Our DFT code, r²SCAN+rVV10+SOC single point with band energies (5 atoms, 32 k-points, with a search for the band edges over many further k-points): 14 s on 16 vCPUs (Intel Xeon).", "Together these used 9.0 vCPU-minutes."]}}